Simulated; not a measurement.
{"series": "A radical breaks one of a surface atom's bonds (the etchant: CF₃; the surface: α-cristobalite SiO₂(101) with 4.9 F per nm²; the site: 1; the atom's end groups at first: F; the atom that the radical attacks: its neighbour; the kind of bond: one to the solid; the earlier steps' gas: HF)", "what_changes": "the number of earlier steps on that atom", "about": "These values are gathered from the members' own records, and the series may have further members that aren't given here. A pair of members is compared in the methods that have both. The methods disagree on it if two put it in opposite orders, each by more than any stated margin, and it's otherwise too close to tell if one is within that margin. Signs are counted likewise. A percentage is null where the mean size is within the margin. Agreement between methods doesn't show that they're right.", "quantities": [{"quantity": "the adsorption energy, in eV", "methods_and_checks": [{"for": ["1, (*O)₂SiF₂, bond to *O (a back bond)"], "about": "Plane-wave PAW DFT on slabs in VASP 6.6.1, with no zero-point terms. A learned potential proposed the structures, r²SCAN+rVV10 converged them, and any other method is a single point on those. For five abstractions of H from silanes and germane by H or Br atoms in the gas, whose measured activation energies are 0.03 to 0.22 eV, r²SCAN+rVV10 and HSE06-D3(BJ) gave no barrier, and CCSD(T) on r²SCAN+rVV10's paths was 67% too low, so all missed our mark. The highest step of one atom's removal didn't predict the measured activation energies of eight whole etches of Si and SiO₂, and missed our mark. Three of those, all by halogens or their atoms, had a stage for which no path to a stable product was found, and the other five were off by 0.8 eV on average (about 80%). These checks, and any counts of repeated searches, are from calculations in our DFT code, another code. The quickest 26 of 28 steps that were searched afresh in both codes had the same sort of outcome, though in one a search found only a part of the path. Their r²SCAN+rVV10 barriers and other energies differed by a mean 0.018 eV (under 2%), and by at most 0.05 eV but for two reaction energies (0.13 and 0.28 eV), whose searches probably found different products. The other 2 weren't compared. RPBE has no dispersion term, so can put a state that dispersion binds, as it does a large adsorbed molecule, far too high. The methods' agreement is therefore also counted without it. A value “on a cluster” is a hybrid's on the slab, corrected to the named method on a cluster that is cut from it, and so isn't independent of that hybrid's."}, {"for": ["2, (*O)SiF₃, bond to *O (a back bond)"], "about": "Plane-wave PAW DFT on slabs in VASP 6.6.1, with no zero-point terms. A learned potential proposed the structures, r²SCAN+rVV10 converged them, and any other method is a single point on those. For five abstractions of H from silanes and germane by H or Br atoms in the gas, whose measured activation energies are 0.03 to 0.22 eV, r²SCAN+rVV10 and HSE06-D3(BJ) gave no barrier, and CCSD(T) on r²SCAN+rVV10's paths was 67% too low, so all missed our mark. The highest step of one atom's removal didn't predict the measured activation energies of eight whole etches of Si and SiO₂, and missed our mark. Three of those, all by halogens or their atoms, had a stage for which no path to a stable product was found, and the other five were off by 0.8 eV on average (about 80%). These checks, and any counts of repeated searches, are from calculations in our DFT code, another code. The quickest 26 of 28 steps that were searched afresh in both codes had the same sort of outcome, though in one a search found only a part of the path. Their r²SCAN+rVV10 barriers and other energies differed by a mean 0.018 eV (under 2%), and by at most 0.05 eV but for two reaction energies (0.13 and 0.28 eV), whose searches probably found different products. The other 2 weren't compared. RPBE has no dispersion term, so can put a state that dispersion binds, as it does a large adsorbed molecule, far too high. The methods' agreement is therefore also counted without it."}], "members": [{"member": "1, (*O)₂SiF₂, bond to *O (a back bond)", "note": "Its own record lists a doubt.", "r²SCAN+rVV10": -0.24, "HSE06-D3(BJ)": -0.14, "rev-vdW-DF2": -0.16, "RPBE": 0.19, "ωB97M-V on a cluster": -0.16}, {"member": "2, (*O)SiF₃, bond to *O (a back bond)", "note": "Its own record lists a doubt.", "r²SCAN+rVV10": -0.2, "HSE06-D3(BJ)": -0.12, "rev-vdW-DF2": -0.14, "RPBE": 0.15}], "agreement": {"margin": 0.03, "all methods but RPBE and ωB97M-V on a cluster": {"on_each_member's_sign": {"agree": 2, "disagree": 0}, "on_each_pair's_order": {"agree": 0, "disagree": 0, "too_close_to_tell": 1}}, "all methods": {"on_each_member's_sign": {"agree": 0, "disagree": 2}, "on_each_pair's_order": {"agree": 0, "disagree": 1}}, "HSE06-D3(BJ) against r²SCAN+rVV10": {"on_each_member's_sign": {"agree": 2, "disagree": 0}, "on_each_pair's_order": {"agree": 0, "disagree": 0, "too_close_to_tell": 1}, "mean_difference": 0.09, "mean_absolute_difference_as_percent_of_the_mean_size": 40.9, "mean_absolute_difference_in_changes_between_members_as_percent_of_their_mean_size": 50.0}, "rev-vdW-DF2 against r²SCAN+rVV10": {"on_each_member's_sign": {"agree": 2, "disagree": 0}, "on_each_pair's_order": {"agree": 0, "disagree": 0, "too_close_to_tell": 1}, "mean_difference": 0.07, "mean_absolute_difference_as_percent_of_the_mean_size": 31.8, "mean_absolute_difference_in_changes_between_members_as_percent_of_their_mean_size": 50.0}, "RPBE against r²SCAN+rVV10": {"on_each_member's_sign": {"agree": 0, "disagree": 2}, "on_each_pair's_order": {"agree": 0, "disagree": 1}, "mean_difference": 0.39, "mean_absolute_difference_as_percent_of_the_mean_size": 177.3, "mean_absolute_difference_in_changes_between_members_as_percent_of_their_mean_size": 200.0}}}, {"quantity": "the reaction energy, in eV", "methods_and_checks": [{"for": ["1, (*O)₂SiF₂, bond to *O (a back bond)"], "about": "Plane-wave PAW DFT on slabs in VASP 6.6.1, with no zero-point terms. A learned potential proposed the structures, r²SCAN+rVV10 converged them, and any other method is a single point on those. For five abstractions of H from silanes and germane by H or Br atoms in the gas, whose measured activation energies are 0.03 to 0.22 eV, r²SCAN+rVV10 and HSE06-D3(BJ) gave no barrier, and CCSD(T) on r²SCAN+rVV10's paths was 67% too low, so all missed our mark. The highest step of one atom's removal didn't predict the measured activation energies of eight whole etches of Si and SiO₂, and missed our mark. Three of those, all by halogens or their atoms, had a stage for which no path to a stable product was found, and the other five were off by 0.8 eV on average (about 80%). These checks, and any counts of repeated searches, are from calculations in our DFT code, another code. The quickest 26 of 28 steps that were searched afresh in both codes had the same sort of outcome, though in one a search found only a part of the path. Their r²SCAN+rVV10 barriers and other energies differed by a mean 0.018 eV (under 2%), and by at most 0.05 eV but for two reaction energies (0.13 and 0.28 eV), whose searches probably found different products. The other 2 weren't compared. RPBE has no dispersion term, so can put a state that dispersion binds, as it does a large adsorbed molecule, far too high. The methods' agreement is therefore also counted without it. A value “on a cluster” is a hybrid's on the slab, corrected to the named method on a cluster that is cut from it, and so isn't independent of that hybrid's."}, {"for": ["2, (*O)SiF₃, bond to *O (a back bond)"], "about": "Plane-wave PAW DFT on slabs in VASP 6.6.1, with no zero-point terms. A learned potential proposed the structures, r²SCAN+rVV10 converged them, and any other method is a single point on those. For five abstractions of H from silanes and germane by H or Br atoms in the gas, whose measured activation energies are 0.03 to 0.22 eV, r²SCAN+rVV10 and HSE06-D3(BJ) gave no barrier, and CCSD(T) on r²SCAN+rVV10's paths was 67% too low, so all missed our mark. The highest step of one atom's removal didn't predict the measured activation energies of eight whole etches of Si and SiO₂, and missed our mark. Three of those, all by halogens or their atoms, had a stage for which no path to a stable product was found, and the other five were off by 0.8 eV on average (about 80%). These checks, and any counts of repeated searches, are from calculations in our DFT code, another code. The quickest 26 of 28 steps that were searched afresh in both codes had the same sort of outcome, though in one a search found only a part of the path. Their r²SCAN+rVV10 barriers and other energies differed by a mean 0.018 eV (under 2%), and by at most 0.05 eV but for two reaction energies (0.13 and 0.28 eV), whose searches probably found different products. The other 2 weren't compared. RPBE has no dispersion term, so can put a state that dispersion binds, as it does a large adsorbed molecule, far too high. The methods' agreement is therefore also counted without it."}], "members": [{"member": "1, (*O)₂SiF₂, bond to *O (a back bond)", "note": "Its own record lists a doubt. It's to the lowest product found, which is at another bond or site than the path.", "r²SCAN+rVV10": 1.3, "HSE06-D3(BJ)": 1.47, "rev-vdW-DF2": 1.26, "RPBE": 2.11}, {"member": "2, (*O)SiF₃, bond to *O (a back bond)", "note": "Its own record lists a doubt.", "r²SCAN+rVV10": 1.39, "HSE06-D3(BJ)": 1.38, "rev-vdW-DF2": 1.17, "RPBE": 1.18}], "agreement": {"margin": 0.03, "all methods but RPBE": {"on_each_member's_sign": {"agree": 2, "disagree": 0}, "on_each_pair's_order": {"agree": 0, "disagree": 1}}, "all methods": {"on_each_member's_sign": {"agree": 2, "disagree": 0}, "on_each_pair's_order": {"agree": 0, "disagree": 1}}, "HSE06-D3(BJ) against r²SCAN+rVV10": {"on_each_member's_sign": {"agree": 2, "disagree": 0}, "on_each_pair's_order": {"agree": 0, "disagree": 1}, "mean_difference": 0.08, "mean_absolute_difference_as_percent_of_the_mean_size": 6.7, "mean_absolute_difference_in_changes_between_members_as_percent_of_their_mean_size": 200.0}, "rev-vdW-DF2 against r²SCAN+rVV10": {"on_each_member's_sign": {"agree": 2, "disagree": 0}, "on_each_pair's_order": {"agree": 0, "disagree": 1}, "mean_difference": -0.13, "mean_absolute_difference_as_percent_of_the_mean_size": 9.7, "mean_absolute_difference_in_changes_between_members_as_percent_of_their_mean_size": 200.0}, "RPBE against r²SCAN+rVV10": {"on_each_member's_sign": {"agree": 2, "disagree": 0}, "on_each_pair's_order": {"agree": 0, "disagree": 1}, "mean_difference": 0.3, "mean_absolute_difference_as_percent_of_the_mean_size": 37.9, "mean_absolute_difference_in_changes_between_members_as_percent_of_their_mean_size": 1133.3}}}]}